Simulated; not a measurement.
{"formula": "HfMnCu4", "space_group": "F-43m", "property": "electric field gradients and quadrupole couplings", "method": {"name": "r²SCAN", "program": "dft", "known_error": "In our tests on 74 crystals, none a known magnet or with a U, 83 quadrupole couplings lay typically 10% from the measured ones, but small ones can be far off, and in four salts with nearly degenerate d orbitals Fe's Mössbauer splittings were mostly 1.6 to 3 times too large."}, "notes": ["The gradients are for atoms at rest. Vzz is the tensor's principal value of largest size. A coupling is the size of eQVzz/h, for the isotope's tabulated quadrupole moment Q (Stone, IAEA, INDC(NDS)-0833, 2021).", "Spin–orbit coupling is left out, which can move the gradients at and beside Hf. In our tests it moved some heavy elements' by next to nothing, and Bi's in Bi₂Se₃ by over half.", "The gradients are those of the magnetic state, whose order, uneven filling of the orbitals or slight distortion can give a site a gradient or an asymmetry that the structure's symmetry forbids. Where it makes a site's atoms differ, the largest is given. An NQR line leaves out the hyperfine field of that order, which would split it.", "The remaining notes are on the crystal's structure and ground state.", "r²SCAN can give a metal moments that are too large, or that the real one lacks, and can choose the wrong order."], "caution": "The crystal's structure or ground state is in some doubt; see the notes after the results.", "structure": {"cell": {"a": 6.893}, "sites": [["Hf", "4a", 0, 0, 0], ["Mn", "4c", 0.25, 0.25, 0.25], ["Cu", "16e", 0.6245, 0.6245, 0.6245]], "relaxed_in": "r²SCAN", "starting_structure": "a calculated one from the Alexandria database"}, "values": {"sites": {"Hf": {"Vzz_1e21_V_per_m2": 0.0}, "Mn": {"Vzz_1e21_V_per_m2": 0.0}, "Cu": {"Vzz_1e21_V_per_m2": -4.02, "asymmetry": 0.0, "Vzz_axis": "along ⟨111⟩", "isotope": "63Cu", "quadrupole_coupling_size_MHz": 21.4, "highest_NQR_line_MHz": 10.7}}}, "ground_state": {"method": "r²SCAN", "program": "dft", "energy_above_hull_meV_per_atom": 29, "magnetic_order": "ferromagnetic", "kind_of_order_is_decided_in_this_method": false}, "notes_on_the_results": {"notes": ["Among the atoms of Cu, Vzz lies along 4 different directions.", "By Löwdin's projections, Cu's d orbitals hold 9.71 electrons, and dxy + dx²−y² − (dxz + dyz)/2 − dz² is −0.04, with z along the axis of Vzz. These counts move charge from anions to cations, so they compare only between sites with like neighbours, and to about 0.03 electron. A positive imbalance makes Vzz more positive, but uneven p orbitals, which aren't counted, often outweigh it.", "The remaining notes are on the crystal's structure and ground state.", "The magnetic order is undecided, since the lowest states are too close to rank with confidence."]}, "run_times": {"this_property": ["r²SCAN single point with electric field gradients (6 atoms, 17×17×17 k-mesh, spin-polarised): 44 s on 16 vCPUs (Intel Xeon).", "r²SCAN single point with electric field gradients (6 atoms, 13×13×13 k-mesh, spin-polarised): 1.9 min on 4 vCPUs (Intel Xeon).", "r²SCAN single point (6 atoms, 10×10×10 k-mesh, spin-polarised): 83 s on 4 vCPUs (Intel Xeon).", "Together these used 25 vCPU-minutes."]}}